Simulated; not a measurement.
{"formula": "CsCdAsBr6", "space_group": "P312", "property": "refractive index and optical absorption", "method": {"name": "r²SCAN+rVV10 by independent particles, moved to HSE06's gap, without excitons, local fields, phonons or spin–orbit coupling", "program": "dft", "known_error": "In our tests on 54 crystals with direct gaps over 1.2 eV, it missed the refractive index measured below the gap by 3% on average, while Abbe numbers were about a quarter too high, and absorption near the edge was often only half the measured."}, "notes": ["The onsets share the error of HSE06's gap. In our tests on 150 semiconductors to which it gave 1 to 4 eV, HSE06 missed the measured gap by 0.3 eV on average, and was up to about 1 eV too narrow in ionic ones.", "Coordinates of k are in the reciprocal axes of the conventional cell.", "The remaining notes are on the crystal's structure and ground state.", "The gap of a halide in r²SCAN+rVV10 is typically 25 to 35% too narrow, by our tests."], "caution": "Some of these results are doubtful; see the notes after them.", "structure": {"cell": {"a": 6.947, "c": 8.138}, "sites": [["Cs", "1a", 0, 0, 0], ["Cd", "1d", "1/3", "2/3", 0.5], ["As", "1f", "2/3", "1/3", 0.5], ["Br", "6l", 0.3693, 0.0117, 0.6917]], "relaxed_in": "r²SCAN+rVV10", "starting_structure": "a calculated one from the Alexandria database"}, "values": {"refractive_index_at_long_wavelengths": 2.0, "electronic_permittivity": 4.0, "refractive_index_at_589_nm": 2.1, "refractive_index_at_589_nm_by_polarisation": {"across c": 2.11, "along c": 2.08}, "birefringence_at_long_wavelengths": 0.021, "birefringence_at_589_nm": 0.032, "abbe_number": 13, "onset_of_direct_absorption_at_1_per_μm_eV": 4.02, "onset_above_band_gap_eV": 0.09, "onset_of_direct_absorption_at_10_per_μm_eV": 4.02, "direct_absorption_at_589_nm_per_μm": 0, "efficiency_of_an_ideal_solar_cell_0.5_μm_thick_by_direct_absorption_percent": 0.0}, "ground_state": {"method": "r²SCAN+rVV10", "program": "dft", "energy_above_hull_meV_per_atom": 82, "magnetic_order": "none"}, "notes_on_the_results": {"notes": ["Every transition is moved up by 0.57 eV, which makes the least direct gap 4.02 eV, as in HSE06. The band gap in HSE06 is 3.93 eV, and without phonons nothing is absorbed between the two.", "The transition across r²SCAN+rVV10's least direct gap, at a point near k = (0.33, 0.33, 0.33), is allowed: its Kane energy 2|p|²/m is 1.04 eV, as a mean over polarisations (1.6 across c and 0.00 along c).", "The polarisations' onsets lie close together: their spread, from where one reaches 1 per μm to where all do, is 0.01 eV.", "Up to 11 eV, the mean ε₂, smoothed by 0.1 eV, has peaks of 8.7 at 4.3 eV, 10 at 5.5 eV, 1.9 at 7.3 eV and 3.5 at 8.8 eV.", "Spin–orbit coupling, which is left out, narrows the least direct gap by 0.17 eV, and may move the onsets by as much."]}, "run_times": {"this_property": ["HSE06 single point with band energies (9 atoms, 3×3×3 k-mesh, bands at 7 k-points): 52 s on 16 vCPUs (Intel Xeon).", "r²SCAN+rVV10 single point with independent-particle optics (9 atoms, 4×4×4 k-mesh, 101 bands, k·p interpolation between the k-points): 34 s on 4 vCPUs (Intel Xeon).", "r²SCAN+rVV10 single point with independent-particle optics (9 atoms, 4×4×4 k-mesh, 1 k-point for the optics, 23 empty bands): 26 s on 4 vCPUs (Intel Xeon).", "Together these used 18 vCPU-minutes."]}}